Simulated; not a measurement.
{"material": "Co₂Si on 4H-SiC(0001)", "family": "contacts to silicon carbide", "design": {"semiconductor": "4H-SiC", "face": "(0001)", "contact": "Co2Si"}, "name": "Co₂Si on 4H-SiC(0001)", "semiconductor": "4H-SiC", "semiconductor_face": "(0001)", "contact": "Co2Si", "contact_structure": "Co₂Si type", "contact_space_group": "Pnma", "spin": "parallel moments", "terminating_element": null, "segregated_element": null, "method": "Periodic cells of alternating semiconductor and contact, each with two interfaces and its own orientation of the contact, which takes the strain. The learned potential PET-MAD chose each cell's endings and arrangement. Our DFT code then relaxed all but the semiconductor's middle in r²SCAN (PAW, 480 eV). A barrier joins r²SCAN's Fermi level to the bulk's HSE06 band edges through the electrostatic potential in that middle, with spin–orbit coupling in the valence edge. It is the named face's, and the interface energy is the mean of that face's and the opposite one's. The interface energy is against the bulk semiconductor and the strained contact, whose strain energy is the learned potential's, at the chemical potentials given, which are in the middle of any range that is left free, and against the pure element for any added atoms. That with no reservoir has each cell at the potentials that favour it least, of those that the two crystals allow. A relaxation has settled once its forces are under 0.12 eV/Å and the next step promises under 0.03 eV, or once they are under 0.35 eV/Å and two steps have gained under 0.03 eV.", "check_against_measurements": {"summary": "This method failed its comparison with measurements on such contacts. Against 8 published barriers of cleanly laid or reacted contacts on bare 6H-SiC, it was 0.39 eV off (root mean square), and 0.18 eV too high on average. Seven more, on oxygen-covered 3C-SiC, were 0.71 eV too low. Over all 15, the difference between two contacts was 0.51 eV off, which is worse than the 0.41 eV of predicting none, and had the right sign in only 12 of 23 pairs that differ by 0.2 eV or more. Most compounds, and interface energies, are unchecked. The calculated gaps are 0.11 to 0.14 eV under the measured ones in Hara's thesis (Kyoto University). So these values are this method's, and aren't known to be a real contact's.", "properties": {}}, "notes": ["with one cell, the barrier is that of the arrangement found, and another search could give a different one", "on this polar face the barrier is rough, as the potential's slope in the semiconductor's middle is followed in a straight line to the face", "every interface is clean and at 0 K; the search lets the outer 3 to 4 Å of each crystal mix, which for a reactive metal can take up most or all of the contact, as that may be only 11 Å thick", "the search is short and can miss the lowest arrangement, and the barriers have no image lowering or band bending", "the k-mesh is shifted to leave out the zone's centre, so states at a band's very edge aren't sampled; a negative barrier means that the Fermi level lies in the band, and its size is rough", "VASP supplied the band edges' small steps from the k-mesh to the true extrema, and the spin–orbit shift", "the learned potential has no spin; in r²SCAN the moments were set parallel and no other order was tried, though the real crystal may be antiferromagnetic or nonmagnetic", "the search could add or remove outer atoms, so the element that meets the contact needn't be the one that usually ends this face"], "caution": "Some of these results are doubtful; see the notes after them.", "electron_barrier_eV": 1.55, "hole_barrier_eV": 1.58, "hse06_band_gap_eV": 3.14, "interface_energy_J_per_m2": 2.14, "interface_energy_with_no_reservoir_J_per_m2": 2.47, "values_are": "means over the cells", "cells_without_a_result": 0, "barrier_standard_error_eV": 0.27, "barrier_standard_error_is": "from the 0.27 eV by which such a contact's cells usually scatter", "chemical_potentials_against_the_elements_eV": {"Si": -0.36, "C": -0.36, "Co": -0.32}, "cells": [{"contact_face": "(011)", "contact_strains_percent": [1.3, -4.9], "area_angstrom2": 73.7, "formula": "C72Co65Si113", "electron_barrier_eV": 1.55, "hole_barrier_eV": 1.58, "interface_energy_J_per_m2": 2.14, "rough_electron_barrier_at_the_opposite_face_eV": 1.43, "k_mesh": [4, 4, 1], "largest_force_eV_per_angstrom": 0.312, "relaxation_settled": false, "thickest_mixed_layer_angstrom": 0.0, "contact_atoms": 97, "contact_atoms_over_3.6_angstrom_from_the_semiconductors": 65, "structure_from_the_learned_potential": {"lattice_angstrom": [[9.227, 0.0, 0.0], [-4.614, 7.991, 0.0], [-3.753, 2.171, 35.693]], "species": ["Co", "Co", "Co", "Co", "Co", "Co", "Co", "Co", "Si", "Si", "Si", "Si", "Si", "Si", "Co", "Si", "Si", "Co", "Co", "Co", "Co", "Co", "Co", "Co", "Co", "Co", "Co", "Co", "Si", "Si", "Si", "Si", "Si", "Si", "Si", "Si", "Si", "C", "C", "C", "C", "C", "C", "C", "C", "C", "Si", "Si", "Si", "Si", "Si", "Si", "Si", "Si", "Si", "C", "C", "C", "C", "C", "C", "C", "C", "C", "Si", "Si", "Si", "Si", "Si", "Si", "Si", "Si", "Si", "C", "C", "C", "C", "C", "C", "C", "C", "C", "Si", "Si", "Si", "Si", "Si", "Si", "Si", "Si", "Si", "C", "C", "C", "C", "C", "C", "C", "C", "C", "Si", "Si", "Si", "Si", "Si", "Si", "Si", "Si", "Si", "C", "C", "C", "C", "C", "C", "C", "C", "C", "Si", "Si", "Si", "Si", "Si", "Si", "Si", "Si", "Si", "C", "C", "C", "C", "C", "C", "C", "C", "C", "Si", "Si", "Si", "Si", "Si", "Si", "Si", "Si", "Si", "C", "C", "C", "C", "C", "C", "C", "C", "C", "Si", "Si", "Si", "Si", "Si", "Si", "Si", "Si", "Si", "C", "C", "C", "C", "C", "C", "C", "C", "C", "Si", "Si", "Si", "Si", "Si", "Si", "Si", "Si", "Si", "Co", "Co", "Co", "Co", "Si", "Co", "Si", "Si", "Si", "Co", "Co", "Si", "Si", "Si", "Si", "Co", "Co", "Co", "Co", "Co", "Co", "Co", "Co", "Co", "Co", "Co", "Co", "Co", "Co", "Si", "Si", "Si", "Si", "Si", "Si", "Si", "Si", "Co", "Co", "Co", "Co", "Co", "Co", "Co", "Co", "Co", "Co", "Co", "Co", "Co", "Co", "Co", "Co", "Si", "Si", "Si", "Si", "Si", "Si", "Si", "Si", "Co", "Co", "Co", "Co", "Co", "Co", "Co", "Co"], "cartesian_positions_angstrom": [[3.75, 0.246, -14.395], [8.168, 0.583, -14.357], [1.404, 4.19, -14.26], [5.89, 4.554, -14.281], [2.762, 6.07, -13.46], [-0.929, 4.817, -13.398], [5.275, 2.256, -13.414], [1.349, 0.8, -13.296], [6.173, 0.21, -13.279], [-2.335, 6.644, -13.216], [3.783, 4.108, -13.204], [0.014, 2.589, -13.106], [3.361, 1.588, -12.543], [3.943, 7.561, -12.477], [-0.245, 7.067, -12.441], [6.652, 3.728, -12.238], [0.98, 5.171, -12.22], [5.166, 5.629, -12.073], [7.432, 1.543, -11.732], [1.859, 7.104, -11.291], [4.511, 3.206, -11.217], [1.717, 2.455, -11.215], [-0.41, 3.703, -11.14], [5.048, 0.935, -11.152], [-1.644, 5.752, -11.092], [2.947, 5.03, -11.073], [2.688, 0.108, -11.072], [0.442, 0.264, -10.879], [-0.112, 7.138, -9.92], [1.403, 4.235, -9.802], [3.462, 6.975, -9.807], [3.307, 1.811, -9.802], [-0.128, 1.975, -9.782], [6.2, 2.196, -9.778], [-3.129, 6.732, -9.697], [4.657, 4.672, -9.642], [-1.83, 4.278, -9.545], [-0.005, 7.091, -7.965], [1.504, 4.413, -7.911], [3.12, 7.096, -7.911], [3.104, 1.781, -7.918], [-0.02, 1.811, -7.892], [6.154, 1.799, -7.884], [-3.061, 7.063, -7.832], [4.604, 4.445, -7.784], [-1.558, 4.437, -7.738], [1.547, 6.216, -7.337], [1.541, 0.883, -7.318], [4.632, 0.874, -7.29], [7.686, 0.886, -7.283], [3.061, 3.545, -7.253], [-1.516, 6.222, -7.216], [-0.01, 3.552, -7.199], [4.621, 6.22, -7.179], [6.13, 3.54, -7.159], [1.541, 6.214, -5.403], [4.617, 0.881, -5.378], [3.065, 3.548, -5.358], [4.615, 6.218, -5.313], [7.688, 0.886, -5.373], [6.142, 3.547, -5.299], [-1.526, 6.222, -5.333], [1.538, 0.891, -5.393], [0.002, 3.55, -5.326], [3.069, 7.105, -4.729], [6.15, 1.766, -4.721], [4.602, 4.437, -4.708], [-3.069, 7.113, -4.722], [0.003, 1.768, -4.73], [-1.538, 4.442, -4.71], [0.012, 7.103, -4.731], [3.074, 1.77, -4.738], [1.538, 4.445, -4.727], [3.076, 7.103, -2.836], [6.152, 1.776, -2.836], [4.614, 4.44, -2.836], [-3.076, 7.103, -2.836], [0.0, 1.776, -2.836], [-1.538, 4.44, -2.836], [0.0, 7.103, -2.836], [3.076, 1.776, -2.836], [1.538, 4.44, -2.836], [0.0, 0.0, -2.205], [7.69, 2.664, -2.205], [6.152, 5.327, -2.205], [-1.538, 7.991, -2.205], [1.538, 2.664, -2.205], [0.0, 5.327, -2.205], [1.538, 7.991, -2.205], [4.614, 2.664, -2.205], [3.076, 5.327, -2.205], [0.0, 0.0, -0.312], [7.69, 2.664, -0.312], [6.152, 5.327, -0.312], [-1.538, 7.991, -0.312], [1.538, 2.664, -0.312], [0.0, 5.327, -0.312], [1.538, 7.991, -0.312], [4.614, 2.664, -0.312], [3.076, 5.327, -0.312], [3.076, 7.103, 0.312], [6.152, 1.776, 0.312], [4.614, 4.44, 0.312], [-3.076, 7.103, 0.312], [0.0, 1.776, 0.312], [-1.538, 4.44, 0.312], [0.0, 7.103, 0.312], [3.076, 1.776, 0.312], [1.538, 4.44, 0.312], [3.076, 7.103, 2.199], [6.152, 1.776, 2.199], [4.614, 4.44, 2.199], [-3.076, 7.103, 2.199], [0.0, 1.776, 2.199], [-1.538, 4.44, 2.199], [0.0, 7.103, 2.199], [3.076, 1.776, 2.199], [1.538, 4.44, 2.199], [1.538, 6.215, 2.83], [4.614, 0.888, 2.83], [3.076, 3.552, 2.83], [4.614, 6.215, 2.83], [7.69, 0.888, 2.83], [6.152, 3.552, 2.83], [-1.538, 6.215, 2.83], [1.538, 0.888, 2.83], [0.0, 3.552, 2.83], [1.53, 6.221, 4.728], [4.614, 0.88, 4.73], [3.078, 3.553, 4.732], [4.62, 6.221, 4.731], [7.684, 0.888, 4.716], [6.158, 3.555, 4.731], [-1.535, 6.217, 4.734], [1.54, 0.888, 4.726], [-0.002, 3.555, 4.721], [3.071, 7.105, 5.337], [6.147, 1.776, 5.345], [4.621, 4.443, 5.35], [-3.064, 7.107, 5.359], [-0.007, 1.775, 5.326], [-1.531, 4.446, 5.36], [-0.007, 7.1, 5.376], [3.082, 1.77, 5.348], [1.532, 4.447, 5.338], [-0.015, 1.774, 7.204], [3.066, 7.104, 7.22], [6.137, 1.777, 7.229], [1.531, 4.447, 7.223], [3.087, 1.769, 7.238], [4.628, 4.448, 7.243], [-3.053, 7.113, 7.267], [-1.522, 4.45, 7.267], [-0.012, 7.094, 7.302], [1.537, 2.662, 7.796], [4.61, 7.987, 7.813], [7.668, 2.662, 7.841], [3.073, 5.323, 7.835], [1.531, 8.0, 7.879], [4.612, 2.673, 7.885], [-3.061, 5.333, 7.888], [0.021, 5.315, 7.94], [3.084, 0.025, 7.946], [1.524, 2.648, 9.63], [4.619, 7.967, 9.668], [7.648, 2.663, 9.722], [6.153, 0.017, 9.751], [3.064, 5.311, 9.723], [4.606, 2.703, 9.775], [-3.037, 5.329, 9.821], [0.066, 5.326, 9.932], [3.117, 0.046, 9.945], [-0.019, 1.799, 10.204], [3.063, 7.079, 10.285], [-3.074, 7.107, 10.39], [4.604, 4.493, 10.408], [-1.506, 4.395, 10.4], [1.64, 4.313, 10.462], [3.034, 1.926, 10.475], [6.13, 1.788, 10.488], [0.085, 7.144, 10.591], [9.141, 0.103, 11.691], [-0.035, 4.554, 12.157], [2.493, 0.32, 12.176], [3.842, 5.684, 12.498], [0.722, 2.018, 12.576], [2.496, 3.322, 12.564], [2.465, 7.674, 12.7], [4.776, 3.591, 12.731], [-1.64, 6.05, 12.702], [6.072, 1.727, 12.727], [0.272, 7.205, 12.885], [-1.692, 3.325, 13.397], [1.704, 5.3, 13.501], [4.0, 1.274, 13.58], [-4.014, 7.246, 13.608], [8.332, 1.193, 13.83], [5.997, 5.149, 13.872], [0.583, 3.278, 14.461], [-1.758, 7.26, 14.596], [3.073, 6.84, 14.72], [3.725, 4.57, 14.724], [5.381, 2.867, 14.787], [-0.84, 5.091, 14.723], [1.476, 1.107, 14.738], [6.11, 0.618, 14.854], [7.661, 2.691, 15.723], [1.526, 5.21, 15.776], [5.334, 6.674, 15.806], [3.843, 1.235, 15.813], [6.213, 4.597, 15.984], [8.486, 0.604, 15.956], [2.461, 3.0, 15.794], [0.182, 7.0, 15.792], [3.516, 5.648, 16.827], [5.84, 1.682, 16.851], [-0.261, 4.178, 16.785], [2.045, 0.193, 16.808], [0.652, 2.122, 16.923], [-1.639, 6.119, 16.923], [4.42, 3.471, 16.967], [2.141, 7.439, 16.992], [4.579, 7.743, 17.923], [6.895, 3.738, 17.924], [2.109, 4.046, 17.901], [4.42, 0.046, 17.91], [2.91, 1.861, 18.086], [0.602, 5.845, 18.079], [5.404, 5.548, 18.114], [7.708, 1.554, 18.118], [-2.38, 7.513, 18.968], [-0.075, 3.522, 18.98], [3.044, 6.124, 19.043], [5.342, 2.128, 19.033], [-1.511, 5.471, 19.115], [0.808, 1.47, 19.129], [4.017, 3.943, 19.161], [1.682, 7.903, 19.187], [5.033, 6.576, 20.109], [7.292, 2.548, 20.156], [1.299, 5.026, 20.09], [3.604, 1.004, 20.07], [2.174, 2.965, 20.228], [-0.151, 6.918, 20.259], [5.989, 4.364, 20.303], [8.266, 0.358, 20.265], [1.49, 0.598, 21.102], [-0.822, 4.618, 21.103], [3.641, 4.935, 21.19], [5.881, 0.906, 21.2]]}, "structure_relaxed_in_r2scan": {"lattice_angstrom": [[9.227, 0.0, 0.0], [-4.614, 7.991, 0.0], [-3.665, 2.044, 35.907]], "species": ["Co", "Co", "Co", "Co", "Co", "Co", "Co", "Co", "Si", "Si", "Si", "Si", "Si", "Si", "Co", "Si", "Si", "Co", "Co", "Co", "Co", "Co", "Co", "Co", "Co", "Co", "Co", "Co", "Si", "Si", "Si", "Si", "Si", "Si", "Si", "Si", "Si", "C", "C", "C", "C", "C", "C", "C", "C", "C", "Si", "Si", "Si", "Si", "Si", "Si", "Si", "Si", "Si", "C", "C", "C", "C", "C", "C", "C", "C", "C", "Si", "Si", "Si", "Si", "Si", "Si", "Si", "Si", "Si", "C", "C", "C", "C", "C", "C", "C", "C", "C", "Si", "Si", "Si", "Si", "Si", "Si", "Si", "Si", "Si", "C", "C", "C", "C", "C", "C", "C", "C", "C", "Si", "Si", "Si", "Si", "Si", "Si", "Si", "Si", "Si", "C", "C", "C", "C", "C", "C", "C", "C", "C", "Si", "Si", "Si", "Si", "Si", "Si", "Si", "Si", "Si", "C", "C", "C", "C", "C", "C", "C", "C", "C", "Si", "Si", "Si", "Si", "Si", "Si", "Si", "Si", "Si", "C", "C", "C", "C", "C", "C", "C", "C", "C", "Si", "Si", "Si", "Si", "Si", "Si", "Si", "Si", "Si", "C", "C", "C", "C", "C", "C", "C", "C", "C", "Si", "Si", "Si", "Si", "Si", "Si", "Si", "Si", "Si", "Co", "Co", "Co", "Co", "Si", "Co", "Si", "Si", "Si", "Co", "Co", "Si", "Si", "Si", "Si", "Co", "Co", "Co", "Co", "Co", "Co", "Co", "Co", "Co", "Co", "Co", "Co", "Co", "Co", "Si", "Si", "Si", "Si", "Si", "Si", "Si", "Si", "Co", "Co", "Co", "Co", "Co", "Co", "Co", "Co", "Co", "Co", "Co", "Co", "Co", "Co", "Co", "Co", "Si", "Si", "Si", "Si", "Si", "Si", "Si", "Si", "Co", "Co", "Co", "Co", "Co", "Co", "Co", "Co"], "cartesian_positions_angstrom": [[3.754, 0.279, -14.438], [8.189, 0.581, -14.431], [1.422, 4.194, -14.364], [5.916, 4.583, -14.338], [2.708, 6.097, -13.474], [-0.904, 4.782, -13.421], [5.257, 2.266, -13.448], [1.334, 0.788, -13.361], [6.166, 0.24, -13.322], [-2.268, 6.662, -13.272], [3.801, 4.146, -13.241], [-0.013, 2.554, -13.115], [3.338, 1.611, -12.553], [3.918, 7.593, -12.497], [-0.144, 6.977, -12.46], [6.642, 3.723, -12.259], [1.006, 5.036, -12.219], [5.172, 5.699, -12.05], [7.439, 1.521, -11.707], [1.854, 7.106, -11.225], [4.542, 3.232, -11.243], [1.697, 2.469, -11.241], [-0.441, 3.684, -11.13], [5.073, 0.93, -11.162], [-1.626, 5.75, -11.118], [2.976, 5.076, -11.081], [2.683, 0.091, -11.12], [0.439, 0.252, -10.884], [-0.178, 7.166, -9.911], [1.415, 4.203, -9.819], [3.519, 6.966, -9.764], [3.287, 1.818, -9.836], [-0.137, 1.957, -9.785], [6.176, 2.227, -9.768], [-3.113, 6.736, -9.688], [4.727, 4.649, -9.623], [-1.843, 4.3, -9.532], [-0.01, 7.096, -7.97], [1.506, 4.41, -7.925], [3.13, 7.099, -7.898], [3.106, 1.784, -7.939], [-0.018, 1.81, -7.899], [6.153, 1.808, -7.882], [-3.057, 7.062, -7.826], [4.607, 4.444, -7.766], [-1.553, 4.44, -7.725], [1.548, 6.214, -7.346], [1.546, 0.885, -7.324], [4.629, 0.881, -7.296], [7.688, 0.893, -7.281], [3.063, 3.544, -7.257], [-1.515, 6.223, -7.207], [-0.008, 3.553, -7.205], [4.628, 6.216, -7.166], [6.136, 3.545, -7.146], [1.54, 6.213, -5.404], [4.616, 0.882, -5.379], [3.064, 3.546, -5.356], [4.616, 6.219, -5.303], [7.688, 0.888, -5.37], [6.143, 3.546, -5.289], [-1.525, 6.223, -5.325], [1.539, 0.891, -5.393], [0.004, 3.549, -5.327], [3.068, 7.106, -4.731], [6.149, 1.765, -4.721], [4.602, 4.436, -4.708], [-3.068, 7.114, -4.721], [0.003, 1.77, -4.732], [-1.535, 4.442, -4.71], [0.012, 7.104, -4.731], [3.073, 1.77, -4.74], [1.537, 4.444, -4.729], [3.076, 7.103, -2.836], [6.152, 1.776, -2.836], [4.614, 4.44, -2.836], [-3.076, 7.103, -2.836], [0.0, 1.776, -2.836], [-1.538, 4.44, -2.836], [0.0, 7.103, -2.836], [3.076, 1.776, -2.836], [1.538, 4.44, -2.836], [0.0, 0.0, -2.205], [7.69, 2.664, -2.205], [6.152, 5.327, -2.205], [-1.538, 7.991, -2.205], [1.538, 2.664, -2.205], [0.0, 5.327, -2.205], [1.538, 7.991, -2.205], [4.614, 2.664, -2.205], [3.076, 5.327, -2.205], [0.0, 0.0, -0.312], [7.69, 2.664, -0.312], [6.152, 5.327, -0.312], [-1.538, 7.991, -0.312], [1.538, 2.664, -0.312], [0.0, 5.327, -0.312], [1.538, 7.991, -0.312], [4.614, 2.664, -0.312], [3.076, 5.327, -0.312], [3.076, 7.103, 0.312], [6.152, 1.776, 0.312], [4.614, 4.44, 0.312], [-3.076, 7.103, 0.312], [0.0, 1.776, 0.312], [-1.538, 4.44, 0.312], [0.0, 7.103, 0.312], [3.076, 1.776, 0.312], [1.538, 4.44, 0.312], [3.076, 7.103, 2.199], [6.152, 1.776, 2.199], [4.614, 4.44, 2.199], [-3.076, 7.103, 2.199], [0.0, 1.776, 2.199], [-1.538, 4.44, 2.199], [0.0, 7.103, 2.199], [3.076, 1.776, 2.199], [1.538, 4.44, 2.199], [1.538, 6.215, 2.83], [4.614, 0.888, 2.83], [3.076, 3.552, 2.83], [4.614, 6.215, 2.83], [7.69, 0.888, 2.83], [6.152, 3.552, 2.83], [-1.538, 6.215, 2.83], [1.538, 0.888, 2.83], [0.0, 3.552, 2.83], [1.528, 6.231, 4.722], [4.609, 0.905, 4.716], [3.073, 3.564, 4.726], [4.613, 6.228, 4.732], [7.681, 0.898, 4.723], [6.144, 3.566, 4.724], [-1.542, 6.229, 4.721], [1.534, 0.9, 4.726], [-0.007, 3.563, 4.718], [3.067, 7.113, 5.348], [6.143, 1.793, 5.349], [4.608, 4.454, 5.36], [-3.072, 7.118, 5.357], [-0.01, 1.789, 5.341], [-1.546, 4.454, 5.343], [-0.012, 7.129, 5.344], [3.075, 1.787, 5.351], [1.531, 4.454, 5.337], [-0.016, 1.795, 7.225], [3.06, 7.117, 7.239], [6.136, 1.808, 7.235], [1.522, 4.462, 7.213], [3.072, 1.798, 7.24], [4.604, 4.465, 7.261], [-3.069, 7.129, 7.261], [-1.546, 4.464, 7.225], [-0.02, 7.151, 7.226], [1.531, 2.687, 7.84], [4.604, 8.009, 7.836], [7.669, 2.694, 7.866], [3.045, 5.334, 7.873], [1.516, 8.027, 7.862], [4.599, 2.686, 7.9], [-3.072, 5.345, 7.883], [-0.009, 5.378, 7.831], [3.076, 0.046, 7.92], [1.518, 2.694, 9.705], [4.606, 8.002, 9.702], [7.662, 2.71, 9.766], [6.134, 0.056, 9.739], [3.005, 5.324, 9.806], [4.594, 2.706, 9.796], [-3.053, 5.338, 9.798], [-0.008, 5.429, 9.678], [3.101, 0.075, 9.889], [-0.024, 1.833, 10.287], [3.03, 7.124, 10.267], [-3.07, 7.104, 10.373], [4.606, 4.495, 10.413], [-1.436, 4.483, 10.403], [1.404, 4.435, 10.438], [3.028, 1.91, 10.518], [6.138, 1.816, 10.503], [0.056, 7.136, 10.521], [9.14, 0.014, 11.722], [0.201, 4.207, 12.404], [2.552, 0.094, 12.209], [3.901, 5.428, 12.534], [0.747, 1.931, 12.625], [2.782, 2.838, 13.002], [2.53, 7.514, 12.731], [4.976, 3.468, 12.702], [-1.517, 5.746, 12.647], [6.153, 1.583, 12.753], [0.359, 6.978, 12.88], [-1.639, 3.148, 13.509], [1.81, 5.006, 13.667], [4.103, 0.975, 13.693], [-3.917, 7.039, 13.556], [8.404, 1.0, 13.905], [6.103, 4.963, 13.948], [0.63, 3.068, 14.661], [-1.694, 7.065, 14.602], [3.029, 6.677, 14.764], [3.868, 4.511, 14.862], [5.315, 2.681, 14.845], [-0.653, 4.988, 14.755], [1.638, 0.972, 14.734], [6.195, 0.501, 14.916], [7.669, 2.571, 15.774], [1.635, 5.013, 15.967], [5.375, 6.581, 15.794], [3.935, 0.984, 15.984], [6.206, 4.468, 16.081], [8.5, 0.47, 16.049], [2.624, 2.823, 15.872], [0.315, 6.819, 15.899], [3.605, 5.548, 16.951], [5.912, 1.549, 16.971], [-0.249, 4.049, 16.917], [2.04, 0.06, 16.923], [0.706, 1.994, 17.009], [-1.583, 6.01, 17.007], [4.475, 3.319, 17.116], [2.188, 7.308, 17.131], [4.608, 7.598, 18.036], [6.919, 3.596, 18.041], [2.142, 3.883, 18.075], [4.46, -0.108, 18.099], [2.983, 1.718, 18.205], [0.688, 5.715, 18.217], [5.502, 5.438, 18.214], [7.811, 1.447, 18.232], [-2.316, 7.379, 19.119], [-0.015, 3.41, 19.136], [3.124, 5.989, 19.167], [5.417, 1.998, 19.168], [-1.426, 5.344, 19.23], [0.871, 1.352, 19.244], [4.076, 3.812, 19.309], [1.755, 7.776, 19.336], [5.074, 6.428, 20.257], [7.357, 2.412, 20.303], [1.375, 4.889, 20.252], [3.663, 0.864, 20.228], [2.234, 2.806, 20.394], [-0.087, 6.778, 20.439], [6.046, 4.227, 20.45], [8.333, 0.23, 20.422], [1.503, 0.453, 21.244], [-0.78, 4.486, 21.272], [3.678, 4.773, 21.382], [5.923, 0.75, 21.397]]}}], "notes_on_the_results": {"notes": ["the relaxation of cell 1 stopped before it had settled, so those values aren't a fully relaxed interface's", "the search could add or remove atoms at the chemical potentials given, as if from a reservoir, and the interface energy includes what that gained; had the two crystals been their only source, with pure elements left over, the same cells would give 2.47 J/m², or less if those elements reacted in turn"]}, "run_times": ["structure search with the learned potential PET-MAD (250 atoms): 1,256 s on 16 vCPUs (AMD EPYC).", "r²SCAN relaxation in our DFT code (250 atoms): 6,604 s on 16 vCPUs (AMD EPYC).", "r²SCAN single point in our DFT code (250 atoms): 3,267 s on 60 vCPUs (AMD EPYC)."]}